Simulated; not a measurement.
{"formula": "MgIn4SnSe8", "space_group": "R3m", "property": "orbital make-up of the electronic states", "method": {"name": "r²SCAN+rVV10, with Löwdin's projections of the states", "program": "our DFT code", "known_error": "In our tests on 61 crystals, our DFT code and VASP agreed within 0.05 eV on a centre and 1 point on a share nine times in ten, but another choice of orbitals often changes a share by 10 to 60% of itself, and typically moves a centre by 0.1 eV, or by 0.3 for an early metal's d and 0.7 for a metal's p."}, "notes": ["Our DFT code projects the states on free atoms' orbitals, made orthogonal by Löwdin's method, and our own script averages over energy, so counts and shares are approximate.", "A shell's centre is the mean energy of the middle 80% of its filled states, over all its element's atoms, and its marks are the means around their 10% and 90% points. Its count includes its share of the bonds, so a formally empty shell has one too.", "Energies are from the Fermi level, and states are counted down to −17 eV. A shell may have gaps between its marks, so its centre is a mean and needn't be a level. Weight in a distant band can pull a mark far out, and the centre too.", "Densities of states are of both spins, and are converged to about 5%, except beside narrow peaks and in dips. Those at the Fermi level are averaged over about 0.1 eV, so beside a steep edge they take in its tail.", "The rest of the states lies in shells that aren't named, such as most elements' outer s, or in no orbital, as between the atoms. Most metals' empty p shells aren't projected on, so their neighbours' counts and shares take in part of that weight.", "These states are calculated without spin–orbit coupling, which would split In 5p, Se 4p and Sn 5p."], "values": {"filled_shells": {"In 5s": {"electrons_per_atom": 1.0, "centre_eV": -6.96, "lower_mark_eV": -12.7, "upper_mark_eV": -4.2}, "In 5p": {"electrons_per_atom": 1.6, "centre_eV": null, "lower_mark_eV": null, "upper_mark_eV": -2.8}, "Sn 5s": {"electrons_per_atom": 1.8, "centre_eV": -5.76, "lower_mark_eV": -9.4, "upper_mark_eV": -0.2}, "Sn 5p": {"electrons_per_atom": 1.8, "centre_eV": null, "lower_mark_eV": null, "upper_mark_eV": -2.5}, "Se 4p": {"electrons_per_atom": 4.6, "centre_eV": -3.47, "lower_mark_eV": -6.3, "upper_mark_eV": -1.8}}, "states_at_the_fermi_level_per_eV_per_atom": 0.27, "mean_states_per_eV_per_atom_in_ranges_from_the_fermi_level": {"−1.5 to 0 eV": 0.095, "−0.3 to 0 eV": 0.23, "0 to 0.3 eV": 0.17, "0 to 1.5 eV": 0.31}, "shares_at_the_fermi_level_percent": {"Se 4p": 55, "Sn 5s": 22, "In 5s": 11, "In 5p": 5, "the rest": 6}, "states_at_the_fermi_level_per_eV_per_atom_of_its_element": {"In 5s": 0.11, "In 5p": 0.049, "Sn 5s": 0.84, "Sn 5p": 0.018, "Se 4p": 0.26}}, "structure": {"cell": {"a": 8.138, "c": 19.693}, "sites": [["Mg", "3a", 0, 0, 0], ["In", "3a", 0, 0, 0.2416], ["In", "9b", 0.17, 0.83, 0.4549], ["Sn", "3a", 0, 0, 0.6271], ["Se", "3a", 0, 0, 0.3793], ["Se", "3a", 0, 0, 0.8666], ["Se", "9b", 0.1627, 0.8373, 0.7134], ["Se", "9b", 0.1756, 0.8244, 0.2001]], "relaxed_in": "r²SCAN+rVV10", "starting_structure": "a calculated one from the Alexandria database"}, "ground_state": {"method": "r²SCAN+rVV10", "program": "our DFT code", "energy_above_hull_meV_per_atom": 66, "magnetic_order": "none"}, "notes_on_the_results": {"notes": ["Part of In 5p lies far down, among the s bands, which pull its lower mark down to −14.0 eV, and can pull its centre too, which comes out at −6.62 eV, so neither is given as a value.", "Part of Sn 5p lies far down, among the s bands, which pull its lower mark down to −13.7 eV, and can pull its centre too, which comes out at −5.08 eV, so neither is given as a value.", "Within 1.5 eV of the Fermi level the density of states, per eV and atom and averaged over about 0.1 eV, is highest (0.49) at +1.30 eV. Within 1.5 eV of the Fermi level it is lowest (0.007) at −1.45 eV."]}, "run_times": {"this_property": ["Our DFT code, r²SCAN+rVV10 single point with density of states (14 atoms, 6×6×6 k-mesh, 10×10×10 k-mesh for the density of states): 88 s on 16 vCPUs (AMD EPYC)."]}}